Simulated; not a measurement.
{"film": "amorphous In–Ga–Zn oxide (In:Ga:Zn = 5:1:6)", "defect": "an oxygen vacancy", "method": "Plane-wave PAW DFT in VASP 6.6.1, with the potentials In_d, Ga_d_GW, Zn, O and H, at 450 eV, in a periodic amorphous cell of about 72 metal atoms, made self-consistent at the one k-point (¼, ¼, ¼). Each run begins with a rough one in PBEsol, which in a charged cell gives a BRMIX warning, as it starts from neutral atoms. Every run is a single point at a structure that r²SCAN relaxed in our DFT code, in a cell that a learned potential had quenched. A defect's structure is a minimum from a search about one site. It needn't be the lowest there, nor its charge the stable one. The cell has one defect for about 100 O, and a uniform background cancels any charge. Its O are matched to the perfect film's by the least movement, which also names any vacant site, and a distance from the defect is from the nearest of that site and its H. r²SCAN and LAK are meta-GGAs, and HSE06 is a screened hybrid. A shift is a core electron's binding energy, as XPS sees it, less its element's mean in the perfect cell. An initial-state shift has no hole, and is that of the depth of r²SCAN's 1s level, for the metals too. A shift with the hole comes from the cost in total energy of taking an electron from one atom's O 1s, In 3d, Ga 2p or Zn 2p shell and out of the cell, while the valence electrons relax, without spin, and the atoms and the other core electrons are held. That cost less the 1s level's depth is set against its mean over eight O, or two atoms of that metal, drawn at random from the perfect cell, and the difference is added to the initial-state shift. A defect's cell is aligned with the perfect one on the levels of the half of the atoms that lie furthest from the defect. The atoms described are any hydroxyl's O, the nearest metal to any H on metal and, where electrons are trapped, the nearby metal or pair of metals whose spheres gain most s electrons in r²SCAN. Beside an H, those must also match the metals that hold the electrons in our DFT code. If that leaves no O or no metal, the most changed one is added, which is that within 4 Å whose 1s level the defect moves most, up or down. In, Ga and Zn count as bonded to O within 2.65, 2.35 and 2.5 Å, and to H within 2.45, 2.2 and 2.25, and H to O within 1.3.", "film's_making": "The film is modelled by 7 cubic, periodic and stoichiometric cells of 162 atoms, with no surface and no hydrogen of their own. A learned potential cooled each from a melt, at 10 K/ps from 1,900 to 700 K, at no pressure. 1 more of this film's cells was dropped for beginning to crystallise. r²SCAN relaxed the cells to zero pressure, though a cube keeps a shear stress of about 1 GPa, and aged them: it put a vacancy (neutral, and +2) or a proton at each O, or a hydride beside each metal atom, relaxed, undid that and relaxed again, and kept any form that was over 0.04 eV lower with no O–O or metal–metal bond. A wider search can still find lower ones. A sputtered or ALD film isn't made so, and its structure may differ.", "known_errors": "An initial-state shift can have the wrong sign beside a defect: in our first 450 or so defects, r²SCAN's hole added 0.4 to 1.0 eV at a hydroxyl, and took 0.3 to 1.0 eV from a metal with trapped electrons, 0.2 ± 0.1 from a hydride's metal and 0.1 ± 0.2 from an O beside a vacancy. Beside a charged defect that was alone, with no free carriers, the shifts would be roughly 0.2 eV higher for each positive charge and lower for each negative one, which can be 100% of them, and that isn't added. The few drawn atoms leave the zero of the shifts with a hole unsure by about 0.04 eV, or 8% of a shift of 0.5 eV. In five defects' cells, a cutoff of 600 eV or four k-points moved r²SCAN's shifts by at most 0.01 eV, or 2% of their mean size. Between gases, such shifts were within about 5% of those of PySCF with all electrons, though each metal had only two or three gases. No larger cell was tried, and no second code has repeated a film.", "lab_check": "Against hydroxyls' measured O 1s shifts in eight crystalline hydroxides and oxyhydroxides, r²SCAN's were 14% (0.16 eV) off on average, mostly too small, which passes our bar of 25%. LAK's and HSE06's were 12% off. In amorphous InGaZnO₄, ZnGa₂O₄ and ZnAl₂O₄, seven separations of O 1s from a metal's line, less the same in that metal's own oxide, were 92% (0.23 eV) off in r²SCAN, which misses that bar, though the sources themselves scatter by 0.1 to 0.3 eV. The shifts of metal–metal bonds in GaSe and InSe had the right sign and were 33% too small, but are too few for a test. No shift at a vacancy or a hydride was checked.", "series": "XPS shifts: oxygen vacancies in amorphous In–Ga–Zn oxide (In:Ga:Zn = 5:1:6)", "cell": {"name": "cell 3, site 131", "atoms_with_no_defect": "In30 Ga6 Zn36 O90", "side_Å": 12.78, "film's_density_g/cm³": 6.14}, "charge": "+2", "metals_about_the_vacant_site_in_the_perfect_film": "In3Zn", "atoms_within_4_Å_of_the_defect_or_described_below,_by_their_numbers_in_this_cell,_xyz_in_Å": "the vacant site: 0.00 0.00 0.00; In 7: 0.01 2.37 0.59; In 27: -2.22 0.19 -1.05; O 139: 0.39 1.14 2.24; O 110: -1.99 1.60 0.42; Zn 44: 1.81 -1.08 -1.69; In 2: -0.10 -0.97 2.78; O 148: -2.31 -1.87 -0.12; O 87: 0.52 -2.54 -1.54; O 131: 0.41 -2.58 1.53; O 96: 2.22 2.01 0.49; Zn 59: -0.72 -3.04 0.01; O 144: 1.03 0.21 -2.98; O 150: 0.29 2.83 -1.46; O 99: 3.22 -1.04 -0.50; O 88: -1.85 -0.98 -2.79; O 135: -2.21 -0.82 2.62; Ga 31: 2.29 1.61 2.50; Zn 62: 3.78 0.72 0.31; In 10: -0.01 -1.88 -3.52", "about_this_form": ["The perfect film here is a lower form of the cell, to which the search for this defect led, though the drawn atoms are the first form's."], "atoms": [{"line": "O 1s of atom 110", "is": "the most changed O within 4 Å", "neighbours_(and_how_many_O_each_metal_has)": "In at 2.05 Å (5 O), In at 2.15 Å (5 O), In at 2.31 Å (6 O), In at 2.54 Å (6 O)", "from_the_defect_Å": 2.59, "in_the_perfect_film": "In at 2.13 Å (6 O), In at 2.20 Å (6 O), In at 2.25 Å (6 O), In at 2.30 Å (6 O)", "moved_from_there_Å": 0.22, "initial-state_shift_in_r²SCAN_eV": 0.71, "of_which_the_change_from_the_perfect_film_eV": 0.54, "shift_with_the_hole_eV": {"r²SCAN": 0.46, "LAK": 0.5, "HSE06": 0.53}}, {"line": "Zn 2p of atom 44", "is": "the most changed metal within 4 Å", "neighbours": "O at 1.85, 1.96, 1.98 and 2.33 Å; nearest metal In at 2.70 Å", "from_the_defect_Å": 2.7, "in_the_perfect_film": "O at 1.91, 1.95, 2.04 and 2.06 Å; nearest metal In at 2.84 Å", "moved_from_there_Å": 0.78, "initial-state_shift_in_r²SCAN_eV": 0.72, "of_which_the_change_from_the_perfect_film_eV": 0.71, "shift_with_the_hole_eV": {"r²SCAN": 0.62, "LAK": 0.61, "HSE06": 0.69}}], "other_atoms_within_4_Å": {"columns": "the atom (and its neighbours), its distance from the defect in Å, its initial-state shift in r²SCAN, and the change in that from the perfect film, in eV", "rows": ["In 7 (5 O, was 6 O) 2.45 0.51 0.49", "In 27 (5 O, was 6 O) 2.46 0.83 0.48", "O 139 (In2GaZn) 2.55 0.50 0.24", "In 2 (6 O, was 5 O) 2.95 0.02 -0.01", "O 148 (In2Zn2) 2.98 0.42 0.26", "O 87 (In2Zn2) 3.02 0.08 0.27", "O 131 (InZn2) 3.03 -0.09 -0.04", "O 96 (InGaZn2) 3.04 0.05 0.20", "Zn 59 (4 O) 3.13 -0.24 0.01", "O 144 (In2Zn2) 3.16 0.35 0.28", "O 150 (In2Zn2) 3.20 0.34 0.07", "O 99 (GaZn2) 3.42 0.60 0.29", "O 88 (In4) 3.49 0.55 0.25", "O 135 (In2Zn2) 3.52 0.38 0.05", "Ga 31 (5 O) 3.75 0.18 0.13", "Zn 62 (4 O) 3.86 0.16 0.11", "In 10 (6 O) 3.99 -0.01 0.24"]}, "initial-state_shifts_in_r²SCAN_of_the_cell's_89_O": {"mean_change_from_the_perfect_film_of_the_11_within_4_Å_eV": 0.22, "greatest_eV": {"here": 0.85, "at_the_same_sites_in_the_perfect_film": 0.78}, "number_over_+0.8_eV": {"here": 1, "at_the_same_sites_in_the_perfect_film": 0}}, "rough_addition_to_the_shifts_beside_the_defect_if_it_were_alone,_with_no_background_or_free_carriers,_as_a_point_charge_in_the_film's_calculated_static_permittivity_eV": 0.39, "mean_seconds_for_one_hole_on_16_vCPUs,_with_the_last_two_starting_from_r²SCAN's_orbitals": {"the start in PBEsol": 217, "r²SCAN": 354, "LAK": 425, "HSE06": 2614}, "run_times": ["r²SCAN ground state, with core levels and field gradients, in VASP, 2 runs (161 to 162 atoms): 502 to 690 s each on 16 vCPUs (AMD EPYC).", "single points with a core hole in r²SCAN, then LAK, then HSE06, in VASP, 2 runs (161 atoms): 3,243 to 3,982 s each on 16 vCPUs (AMD EPYC, Intel Xeon).", "LAK ground state, with core levels and field gradients, in VASP (161 atoms): 876 s on 16 vCPUs (AMD EPYC).", "HSE06 ground state, with core levels and field gradients, in VASP (161 atoms): 1,728 s on 16 vCPUs (Intel Xeon)."]}